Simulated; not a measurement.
{"series": "GaN with n Li on cation sites and 2n Hf on cation sites, in a cell of 48 formula units, stress-free", "what_changes": "the number n", "about": "These values are gathered from the members' own records, and the series may have further members that aren't given here. A pair of members is compared in the methods that have both. The methods disagree on it if two put it in opposite orders, each by more than any stated margin, and it's otherwise too close to tell if one is within that margin. Signs are counted likewise. A percentage is null where the mean size is within the margin. Agreement between methods doesn't show that they're right.", "quantities": [{"quantity": "the rock salt phase's energy over the wurtzite phase's, in meV per formula unit", "methods_and_checks": ["DFT, from structures that the learned potential PET-MAD proposed. Each semilocal functional has its own relaxations, and any other method is a single point on those of r²SCAN+rVV10. Rock salt's cations are always quasi-random. The nearest checks against measurements follow, for r²SCAN+rVV10. The dopant's share past which rock salt is lower than wurtzite, against where it first appears in films: 33% off on 4 values (mark 25%). This missed our marks. It's 49% against 35 to 40% in AlScN, 37% against 58% in ZnMgO, and 19% against 30% in AlCrN."], "members": [{"member": "n = 0 (Ga48N48)", "r²SCAN+rVV10": 891.3, "r²SCAN": 947.1, "PBEsol": 860.5, "LDA": 880.6, "HSE06": 955.1, "RPA@r²SCAN": 882.7}, {"member": "n = 1 (Ga45Hf2LiN48)", "r²SCAN+rVV10": 771.2, "r²SCAN": 826.5, "PBEsol": 740.0, "LDA": 755.4, "HSE06": 832.4}, {"member": "n = 2 (Ga42Hf4Li2N48)", "r²SCAN+rVV10": 668.0, "r²SCAN": 722.5, "PBEsol": 636.8, "LDA": 648.4, "HSE06": 726.6}, {"member": "n = 4 (Ga36Hf8Li4N48)", "r²SCAN+rVV10": 463.0, "r²SCAN": 516.2, "PBEsol": 434.6, "LDA": 438.4, "HSE06": 515.8}, {"member": "n = 6 (Ga30Hf12Li6N48)", "r²SCAN+rVV10": 270.9, "r²SCAN": 314.6, "PBEsol": 249.5, "LDA": 246.6, "HSE06": 312.2}], "agreement": {"margin": 2.0, "all methods": {"on_each_member's_sign": {"agree": 5, "disagree": 0}, "on_each_pair's_order": {"agree": 10, "disagree": 0}}, "r²SCAN against r²SCAN+rVV10": {"on_each_member's_sign": {"agree": 5, "disagree": 0}, "on_each_pair's_order": {"agree": 10, "disagree": 0}, "mean_difference": 52.5, "mean_absolute_difference_as_percent_of_the_mean_size": 8.6, "mean_absolute_difference_in_changes_between_members_as_percent_of_their_mean_size": 1.7}, "PBEsol against r²SCAN+rVV10": {"on_each_member's_sign": {"agree": 5, "disagree": 0}, "on_each_pair's_order": {"agree": 10, "disagree": 0}, "mean_difference": -28.6, "mean_absolute_difference_as_percent_of_the_mean_size": 4.7, "mean_absolute_difference_in_changes_between_members_as_percent_of_their_mean_size": 1.4}, "LDA against r²SCAN+rVV10": {"on_each_member's_sign": {"agree": 5, "disagree": 0}, "on_each_pair's_order": {"agree": 10, "disagree": 0}, "mean_difference": -19.0, "mean_absolute_difference_as_percent_of_the_mean_size": 3.1, "mean_absolute_difference_in_changes_between_members_as_percent_of_their_mean_size": 2.3}, "HSE06 against r²SCAN+rVV10": {"on_each_member's_sign": {"agree": 5, "disagree": 0}, "on_each_pair's_order": {"agree": 10, "disagree": 0}, "mean_difference": 55.5, "mean_absolute_difference_as_percent_of_the_mean_size": 9.1, "mean_absolute_difference_in_changes_between_members_as_percent_of_their_mean_size": 3.4}}}, {"quantity": "the wurtzite phase's gap, in eV", "methods_and_checks": ["DFT, from structures that the learned potential PET-MAD proposed. Each semilocal functional has its own relaxations, and any other method is a single point on those of r²SCAN+rVV10. The gap counts a defect's level. The nearest checks against measurements follow. The HSE06 gap, against AlScN, AlBN, AlYN and ZnMgO films: 12% off on 13 values (mark 10%); the changes are 39% off; 7 of 8 go the right way. This missed our marks."], "members": [{"member": "n = 0 (Ga48N48)", "r²SCAN+rVV10": 2.37, "r²SCAN": 2.36, "PBEsol": 1.89, "LDA": 2.13, "HSE06": 3.26, "G₀W₀@r²SCAN": 3.6}, {"member": "n = 1 (Ga45Hf2LiN48)", "r²SCAN+rVV10": 1.91, "r²SCAN": 1.9, "PBEsol": 1.44, "LDA": 1.66, "HSE06": 2.81}, {"member": "n = 2 (Ga42Hf4Li2N48)", "r²SCAN+rVV10": 1.91, "r²SCAN": 1.9, "PBEsol": 1.45, "LDA": 1.66, "HSE06": 2.78}, {"member": "n = 4 (Ga36Hf8Li4N48)", "r²SCAN+rVV10": 1.55, "r²SCAN": 1.55, "PBEsol": 1.14, "LDA": 1.31, "HSE06": 2.37}, {"member": "n = 6 (Ga30Hf12Li6N48)", "r²SCAN+rVV10": 1.99, "r²SCAN": 1.94, "PBEsol": 1.57, "LDA": 1.71, "HSE06": 2.77}], "agreement": {"margin": 0.03, "all methods": {"on_each_member's_sign": {"agree": 5, "disagree": 0}, "on_each_pair's_order": {"agree": 7, "disagree": 1, "too_close_to_tell": 2}}, "r²SCAN against r²SCAN+rVV10": {"on_each_member's_sign": {"agree": 5, "disagree": 0}, "on_each_pair's_order": {"agree": 9, "disagree": 0, "too_close_to_tell": 1}, "mean_difference": -0.016, "mean_absolute_difference_as_percent_of_the_mean_size": 0.8, "mean_absolute_difference_in_changes_between_members_as_percent_of_their_mean_size": 5.8}, "PBEsol against r²SCAN+rVV10": {"on_each_member's_sign": {"agree": 5, "disagree": 0}, "on_each_pair's_order": {"agree": 9, "disagree": 0, "too_close_to_tell": 1}, "mean_difference": -0.448, "mean_absolute_difference_as_percent_of_the_mean_size": 23.0, "mean_absolute_difference_in_changes_between_members_as_percent_of_their_mean_size": 11.0}, "LDA against r²SCAN+rVV10": {"on_each_member's_sign": {"agree": 5, "disagree": 0}, "on_each_pair's_order": {"agree": 9, "disagree": 0, "too_close_to_tell": 1}, "mean_difference": -0.252, "mean_absolute_difference_as_percent_of_the_mean_size": 12.9, "mean_absolute_difference_in_changes_between_members_as_percent_of_their_mean_size": 5.2}, "HSE06 against r²SCAN+rVV10": {"on_each_member's_sign": {"agree": 5, "disagree": 0}, "on_each_pair's_order": {"agree": 7, "disagree": 1, "too_close_to_tell": 2}, "mean_difference": 0.852, "mean_absolute_difference_as_percent_of_the_mean_size": 43.8, "mean_absolute_difference_in_changes_between_members_as_percent_of_their_mean_size": 18.0}}}, {"quantity": "the barrier to uniform reversal by the layered hexagonal structure, in meV per formula unit", "methods_and_checks": ["DFT, from structures that the learned potential PET-MAD proposed. Each semilocal functional has its own relaxations, and any other method is a single point on those of r²SCAN+rVV10. A barrier is its top over the starting state, so it leaves out the larger climb from any lower structure on the way. Barriers have no measured values. The nearest checks against measurements follow, for r²SCAN+rVV10. The steepest slope of a uniform reversal's energy against its polarisation, in stress-free cells, against alloy films' coercive fields: 4.0 times as large on 9 values (mark 50%). This missed our marks. In clamped AlScN it's 6 times. Films switch by nuclei and moving walls. That slope's relative changes, against those of coercive fields: the changes are 39% off; 12 of 14 go the right way. This met our marks."], "members": [{"member": "n = 0 (Ga48N48)", "r²SCAN+rVV10": 490.2, "r²SCAN": 495.4, "PBEsol": 468.1, "LDA": 487.0, "HSE06": 489.7, "RPA@r²SCAN": 488.3}, {"member": "n = 1 (Ga45Hf2LiN48)", "r²SCAN+rVV10": 414.1, "r²SCAN": 420.3, "PBEsol": 393.4, "LDA": 408.4, "HSE06": 414.3}, {"member": "n = 2 (Ga42Hf4Li2N48)", "r²SCAN+rVV10": 367.4, "r²SCAN": 374.5, "PBEsol": 346.9, "LDA": 359.1, "HSE06": 368.8}, {"member": "n = 4 (Ga36Hf8Li4N48)", "r²SCAN+rVV10": 263.4, "r²SCAN": 272.7, "PBEsol": 245.3, "LDA": 251.7, "HSE06": 266.4}, {"member": "n = 6 (Ga30Hf12Li6N48)", "r²SCAN+rVV10": 145.9, "r²SCAN": 155.0, "PBEsol": 132.1, "LDA": 134.4, "HSE06": 148.1}], "agreement": {"margin": 2.0, "all methods": {"on_each_member's_sign": {"agree": 5, "disagree": 0}, "on_each_pair's_order": {"agree": 10, "disagree": 0}}, "r²SCAN against r²SCAN+rVV10": {"on_each_member's_sign": {"agree": 5, "disagree": 0}, "on_each_pair's_order": {"agree": 10, "disagree": 0}, "mean_difference": 7.38, "mean_absolute_difference_as_percent_of_the_mean_size": 2.2, "mean_absolute_difference_in_changes_between_members_as_percent_of_their_mean_size": 1.3}, "PBEsol against r²SCAN+rVV10": {"on_each_member's_sign": {"agree": 5, "disagree": 0}, "on_each_pair's_order": {"agree": 10, "disagree": 0}, "mean_difference": -19.0, "mean_absolute_difference_as_percent_of_the_mean_size": 5.7, "mean_absolute_difference_in_changes_between_members_as_percent_of_their_mean_size": 2.3}, "LDA against r²SCAN+rVV10": {"on_each_member's_sign": {"agree": 5, "disagree": 0}, "on_each_pair's_order": {"agree": 10, "disagree": 0}, "mean_difference": -8.08, "mean_absolute_difference_as_percent_of_the_mean_size": 2.4, "mean_absolute_difference_in_changes_between_members_as_percent_of_their_mean_size": 2.7}, "HSE06 against r²SCAN+rVV10": {"on_each_member's_sign": {"agree": 5, "disagree": 0}, "on_each_pair's_order": {"agree": 10, "disagree": 0}, "mean_difference": 1.26, "mean_absolute_difference_as_percent_of_the_mean_size": 0.4, "mean_absolute_difference_in_changes_between_members_as_percent_of_their_mean_size": 1.1}}}, {"quantity": "the barrier on the lowest free path found, in meV per formula unit", "methods_and_checks": ["DFT, from structures that the learned potential PET-MAD proposed. Each semilocal functional has its own relaxations, and any other method is a single point on those of r²SCAN+rVV10. A barrier is its top over the starting state, so it leaves out the larger climb from any lower structure on the way. On a free path the rows of atoms needn't reverse in step, so its barrier depends on the cell's size. The main method is r²SCAN+rVV10. The other methods have only the saddle that is highest in the main one. Barriers have no measured values. The nearest checks against measurements follow, for r²SCAN+rVV10. The steepest slope of a uniform reversal's energy against its polarisation, in stress-free cells, against alloy films' coercive fields: 4.0 times as large on 9 values (mark 50%). This missed our marks. In clamped AlScN it's 6 times. Films switch by nuclei and moving walls. That slope's relative changes, against those of coercive fields: the changes are 39% off; 12 of 14 go the right way. This met our marks."], "members": [{"member": "n = 0 (Ga48N48)", "r²SCAN+rVV10": 126.2, "r²SCAN": 120.0, "PBEsol": 118.5, "LDA": 126.6, "HSE06": 116.4}, {"member": "n = 1 (Ga45Hf2LiN48)", "r²SCAN+rVV10": 111.0, "r²SCAN": 105.0, "PBEsol": 104.0, "LDA": 111.3, "HSE06": 101.2}, {"member": "n = 2 (Ga42Hf4Li2N48)", "r²SCAN+rVV10": 96.2, "r²SCAN": 90.2, "PBEsol": 89.6, "LDA": 96.2, "HSE06": 86.4}, {"member": "n = 4 (Ga36Hf8Li4N48)", "r²SCAN+rVV10": 81.6, "r²SCAN": 77.1, "PBEsol": 76.2, "LDA": 81.5, "HSE06": 73.6}, {"member": "n = 6 (Ga30Hf12Li6N48)", "r²SCAN+rVV10": 68.1, "r²SCAN": 64.8, "PBEsol": 64.0, "LDA": 67.3, "HSE06": 62.0}], "agreement": {"margin": 2.0, "all methods": {"on_each_member's_sign": {"agree": 5, "disagree": 0}, "on_each_pair's_order": {"agree": 10, "disagree": 0}}, "r²SCAN against r²SCAN+rVV10": {"on_each_member's_sign": {"agree": 5, "disagree": 0}, "on_each_pair's_order": {"agree": 10, "disagree": 0}, "mean_difference": -5.2, "mean_absolute_difference_as_percent_of_the_mean_size": 5.4, "mean_absolute_difference_in_changes_between_members_as_percent_of_their_mean_size": 5.0}, "PBEsol against r²SCAN+rVV10": {"on_each_member's_sign": {"agree": 5, "disagree": 0}, "on_each_pair's_order": {"agree": 10, "disagree": 0}, "mean_difference": -6.16, "mean_absolute_difference_as_percent_of_the_mean_size": 6.4, "mean_absolute_difference_in_changes_between_members_as_percent_of_their_mean_size": 6.0}, "LDA against r²SCAN+rVV10": {"on_each_member's_sign": {"agree": 5, "disagree": 0}, "on_each_pair's_order": {"agree": 10, "disagree": 0}, "mean_difference": -0.04, "mean_absolute_difference_as_percent_of_the_mean_size": 0.3, "mean_absolute_difference_in_changes_between_members_as_percent_of_their_mean_size": 1.9}, "HSE06 against r²SCAN+rVV10": {"on_each_member's_sign": {"agree": 5, "disagree": 0}, "on_each_pair's_order": {"agree": 10, "disagree": 0}, "mean_difference": -8.7, "mean_absolute_difference_as_percent_of_the_mean_size": 9.0, "mean_absolute_difference_in_changes_between_members_as_percent_of_their_mean_size": 6.3}}}, {"quantity": "the polarisation that reverses by the layered hexagonal structure, in μC/cm²", "methods_and_checks": ["DFT, from structures that the learned potential PET-MAD proposed. Each semilocal functional has its own relaxations, and any other method is a single point on those of r²SCAN+rVV10. The nearest checks against measurements follow, for r²SCAN+rVV10. The polarisation, against the remanent one of AlScN, AlBN, AlYN, AlGdN, GaScN and ZnMgO films: 7% off on 15 values (mark 10%); the changes are 37% off; 6 of 6 go the right way. This met our marks."], "members": [{"member": "n = 0 (Ga48N48)", "r²SCAN+rVV10": 134.2, "r²SCAN": 133.5, "PBEsol": 133.7, "LDA": 136.6}, {"member": "n = 1 (Ga45Hf2LiN48)", "r²SCAN+rVV10": 131.7, "r²SCAN": 131.1, "PBEsol": 131.4, "LDA": 134.1}, {"member": "n = 2 (Ga42Hf4Li2N48)", "r²SCAN+rVV10": 129.6, "r²SCAN": 129.0, "PBEsol": 129.3, "LDA": 132.0}, {"member": "n = 4 (Ga36Hf8Li4N48)", "r²SCAN+rVV10": 123.7, "r²SCAN": 123.6, "PBEsol": 123.6, "LDA": 125.7}, {"member": "n = 6 (Ga30Hf12Li6N48)", "r²SCAN+rVV10": 110.7, "r²SCAN": 111.5, "PBEsol": 110.4, "LDA": 111.6}], "agreement": {"margin": 0.3, "all methods": {"on_each_member's_sign": {"agree": 5, "disagree": 0}, "on_each_pair's_order": {"agree": 10, "disagree": 0}}, "r²SCAN against r²SCAN+rVV10": {"on_each_member's_sign": {"agree": 5, "disagree": 0}, "on_each_pair's_order": {"agree": 10, "disagree": 0}, "mean_difference": -0.24, "mean_absolute_difference_as_percent_of_the_mean_size": 0.4, "mean_absolute_difference_in_changes_between_members_as_percent_of_their_mean_size": 6.4}, "PBEsol against r²SCAN+rVV10": {"on_each_member's_sign": {"agree": 5, "disagree": 0}, "on_each_pair's_order": {"agree": 10, "disagree": 0}, "mean_difference": -0.3, "mean_absolute_difference_as_percent_of_the_mean_size": 0.2, "mean_absolute_difference_in_changes_between_members_as_percent_of_their_mean_size": 1.5}, "LDA against r²SCAN+rVV10": {"on_each_member's_sign": {"agree": 5, "disagree": 0}, "on_each_pair's_order": {"agree": 10, "disagree": 0}, "mean_difference": 2.02, "mean_absolute_difference_as_percent_of_the_mean_size": 1.6, "mean_absolute_difference_in_changes_between_members_as_percent_of_their_mean_size": 6.2}}}]}